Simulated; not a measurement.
{"material": "P6₃/mmc AuSn(10-11) on Pnma HfSi(001)", "family": "joints between two conductors", "design": {"substrate": "HfSi", "film": "AuSn", "fit": 1}, "method": "One abrupt interface between two stoichiometric slabs in vacuum, at 0 K, with the film strained to the substrate. Indices are on the axes of each space group's standard setting. Each crystal was relaxed beforehand in r²SCAN+rVV10 in VASP. The learned potential PET-MAD ranked its faces and endings, and with D3 chose the arrangement, and but for magnetic metals and some other magnets set the film's thinning and inner displacements and each slab's far face, which DFT holds as they are. r²SCAN+rVV10 in our DFT code (PAW, 480 eV, dipole correction) relaxed up to 6 Å on each side of the interface, and the same atoms of each slab alone, for up to three pairs of endings. The values are those of the pair with the highest work of separation less the cost of its two cuts, which is the potential's less what the bare slabs gain in DFT.", "check_against_measurements": {"summary": "The works were compared with published values for 30 pairs. The 6 pairs of solid elements, whose values rest on estimated surface energies, were 0.27 J/m² off (root mean square), but the 24 of a metal on a carbide, nitride or boride, mostly measured as liquid drops and then raised by 28% (the median by which the solid metals' calculated surface energies exceed their liquids' measured surface tensions), were 1.3 J/m² too high on average, and their differences hardly beat predicting none (1.15 against 1.26 J/m²). The work functions of 41 faces, nearly all of elements, were 0.31 eV off, and 0.11 eV too low on average. Works between other compounds, and the distance, are unchecked. About a fifth of the library was added after this comparison: most of its magnets, ordered alloys and semimetals, every crystal of over 24 atoms, and those with Pr, Nd or a noble gas.", "properties": {"work of separation": {"bar": "missed, with an error in a change of 1.18 J/m², against a bar of 0.45 and 1.44 for predicting no change", "least_change_taken_as_resolved": "1.45 J/m²"}, "contact potential": {"bar": "missed, with an error in a change of 0.41 eV, against a bar of 0.30 and 0.82 for predicting no change", "least_change_taken_as_resolved": "0.45 eV"}}}, "warnings": ["Nothing tests how far the two crystals would react in time, or whether this interface could be grown. Other faces, endings or oxygen contents can give very different values."], "caution": "Some of these results are doubtful; see the notes after them.", "substrate": {"formula": "HfSi", "space_group": "Pnma", "lattice_lengths_A": [6.853, 3.761, 5.218], "face": "(001)", "cells_in_the_ending": 1, "outer_planes_before_relaxing": "HfSi, HfSi at 1.3 Å, HfSi at 2.6 Å", "on_the_relaxed_bare_face": "each element's outermost atom lies at a depth of 0.0 Å for Si and 0.1 Å for Hf", "bare_work_function_eV": 3.78}, "film": {"formula": "AuSn", "space_group": "P6_3/mmc", "lattice_lengths_A": [4.334, 4.334, 5.586], "face": "(10-11)", "cells_in_the_ending": 1, "outer_planes_before_relaxing": "Au, AuSn at 1.4 Å, Sn at 1.8 Å", "on_the_relaxed_bare_face": "each element's outermost atom lies at a depth of 0.0 Å for Au and 0.5 Å for Sn", "note": "The lattice lengths are the unstrained crystal's, and the bare levels the strained film's.", "bare_work_function_eV": 4.64}, "fit": "5 cells of AuSn(10-11) on 6 of HfSi(001), with [1-543] along [1-30], in 154.6 Å² and 200 atoms; the film is strained by +4.1% and +1.8% in the plane and −3.5% along its normal", "values": {"work_of_separation_J_per_m2": 2.27, "shortest_distance_across_A": 2.4, "contact_potential_eV": 0.86}, "standard_errors": {}, "definitions": {"work_of_separation_J_per_m2": "The energy to part the interface into two relaxed slabs, with the film still strained.", "shortest_distance_across_A": "The shortest distance between an atom of the substrate and one of the film.", "contact_potential_eV": "The film's work function less the substrate's, on the bare faces that join."}, "search": ["the learned potential PET-MAD, with D3's dispersion, relaxed 32 placings of 2 pairs of endings, and has a work of separation of 2.43 J/m² for this one", "HfSi ends, before relaxing and in one cell of its face, in HfSi, HfSi at 1.3 Å, HfSi at 2.6 Å", "AuSn ends, before relaxing and in one cell of its face, in Au, AuSn at 1.4 Å, Sn at 1.8 Å"], "other_endings": ["in the same DFT with AuSn ending in AuSn, Sn at 0.5 Å, Au at 1.8 Å, which ranks 0.26 J/m² behind: contact potential +0.64 eV and work of separation 2.00 J/m², with a bare work function of 4.43 eV for AuSn and Au–Si nearest across (its joined cell's furthest atom, of Au, moved 0.87 Å; less sure, for the start of a reaction or of mixing)"], "bonding": "shortest distance across 2.40 Å (Au–Si, the film's atom first); contacts within 1.17 times their covalent radii and 0.7 Å of both atoms' shortest: Au–Si 8.4 per nm² at 2.40–2.61 Å, Sn–Si 1.9 per nm² at 2.78–2.85 Å, Au–Hf 11.6 per nm² at 2.84–3.19 Å, Sn–Hf 6.5 per nm² at 3.02–3.48 Å", "structure": {"cell_A": [[11.283, 6.853, 0.0], [-11.283, 6.853, 0.0], [0.0, 0.0, 38.4]], "symbols": "Hf Si Si Hf Hf Si Si Hf Hf Si Si Hf Hf Si Si Hf Hf Si Si Hf Hf Si Si Hf Hf Si Si Hf Hf Si Si Hf Hf Si Si Hf Hf Si Si Hf Hf Si Si Hf Hf Si Si Hf Hf Si Si Hf Hf Si Si Hf Hf Si Si Hf Hf Si Si Hf Hf Si Si Hf Hf Si Si Hf Hf Si Si Hf Hf Si Si Hf Hf Si Si Hf Hf Si Si Hf Hf Si Si Hf Hf Si Si Hf Hf Si Si Hf Hf Si Si Hf Hf Si Si Hf Hf Si Si Hf Hf Si Si Hf Hf Si Si Hf Sn Au Sn Au Sn Au Sn Au Sn Au Sn Au Sn Au Sn Au Sn Au Sn Au Sn Au Sn Au Sn Au Sn Au Sn Au Sn Au Sn Au Sn Au Sn Au Sn Au Sn Au Sn Au Sn Au Sn Au Sn Au Sn Au Sn Au Sn Au Sn Au Sn Au Sn Au Sn Au Sn Au Sn Au Sn Au Sn Au Sn Au Sn Au Sn Au Sn Au", "substrate_atoms": 120, "positions_from_the_learned_potential_A": [[-6.58, 8.9, 7.71], [-4.7, 7.1, 7.61], [-4.7, 10.6, 8.64], [4.7, 5.69, 8.85], [-4.7, 8.08, 10.19], [4.7, 3.16, 10.21], [4.7, 6.57, 11.41], [6.58, 4.64, 11.44], [-6.58, 9.08, 12.77], [-4.7, 7.15, 12.84], [-4.7, 10.57, 13.99], [4.7, 5.65, 14.07], [-4.69, 8.07, 15.36], [4.7, 3.14, 15.42], [4.69, 6.56, 16.59], [6.57, 4.61, 16.7], [-6.6, 9.11, 17.94], [-4.67, 7.11, 17.89], [-4.81, 10.57, 19.28], [4.58, 5.63, 19.27], [-2.82, 8.9, 7.71], [-0.94, 7.1, 7.61], [-0.94, 10.6, 8.64], [8.46, 5.69, 8.85], [-0.94, 8.08, 10.19], [-2.82, 10.02, 10.21], [8.46, 6.57, 11.41], [-0.94, 11.5, 11.44], [-2.82, 9.08, 12.77], [-0.94, 7.15, 12.84], [-0.94, 10.57, 13.99], [8.46, 5.65, 14.07], [-0.94, 8.09, 15.37], [-2.82, 10.0, 15.43], [8.45, 6.55, 16.62], [-0.94, 11.48, 16.7], [-2.81, 9.15, 18.0], [-0.94, 7.24, 18.12], [-0.94, 10.54, 19.29], [8.42, 5.6, 19.28], [0.94, 2.04, 7.71], [-8.46, 7.1, 7.61], [2.82, 3.75, 8.64], [0.94, 5.69, 8.85], [-8.46, 8.08, 10.19], [0.94, 3.16, 10.21], [0.94, 6.57, 11.41], [2.82, 4.64, 11.44], [0.94, 2.22, 12.77], [-8.46, 7.15, 12.84], [2.82, 3.72, 13.99], [0.94, 5.65, 14.07], [-8.46, 8.06, 15.38], [0.93, 3.14, 15.42], [0.89, 6.59, 16.61], [2.8, 4.64, 16.65], [0.93, 2.24, 17.94], [-8.43, 7.09, 17.98], [2.75, 3.71, 19.2], [0.86, 5.63, 19.26], [0.94, 8.9, 7.71], [2.82, 7.1, 7.61], [2.82, 10.6, 8.64], [0.94, 12.54, 8.85], [2.82, 8.08, 10.19], [0.94, 10.02, 10.21], [-10.34, 6.57, 11.41], [2.82, 11.5, 11.44], [0.94, 9.08, 12.77], [2.82, 7.15, 12.84], [2.82, 10.57, 13.99], [0.94, 12.5, 14.07], [2.81, 8.07, 15.36], [0.94, 10.0, 15.43], [-10.33, 6.55, 16.61], [2.83, 11.47, 16.7], [0.94, 9.15, 18.0], [2.79, 7.11, 17.89], [2.94, 10.57, 19.27], [0.98, 12.45, 19.28], [4.7, 8.9, 7.71], [6.58, 7.1, 7.61], [-4.7, 3.75, 8.64], [-6.58, 5.69, 8.85], [6.58, 8.08, 10.19], [4.7, 10.02, 10.21], [-6.58, 6.57, 11.41], [-4.7, 4.64, 11.44], [4.7, 9.08, 12.77], [6.58, 7.15, 12.84], [-4.7, 3.72, 13.99], [-6.58, 5.65, 14.07], [6.58, 8.06, 15.38], [4.71, 9.99, 15.42], [-6.57, 6.56, 16.59], [-4.68, 4.64, 16.65], [4.73, 9.11, 17.94], [6.56, 7.09, 17.99], [-4.62, 3.71, 19.2], [-6.46, 5.63, 19.26], [-2.82, 2.04, 7.71], [10.34, 7.1, 7.61], [-0.94, 3.75, 8.64], [-2.82, 5.69, 8.85], [-0.94, 1.23, 10.19], [-2.82, 3.16, 10.21], [-2.82, 6.57, 11.41], [-0.94, 4.64, 11.44], [-2.82, 2.22, 12.77], [10.34, 7.15, 12.84], [-0.94, 3.72, 13.99], [-2.82, 5.65, 14.07], [-0.94, 1.2, 15.38], [-2.81, 3.14, 15.42], [-2.77, 6.59, 16.6], [-0.94, 4.64, 16.68], [-2.81, 2.24, 17.94], [10.34, 7.09, 17.98], [-0.94, 3.66, 19.23], [-2.75, 5.63, 19.26], [-5.42, 5.81, 30.79], [3.61, 10.82, 30.58], [5.86, 9.24, 30.53], [-7.69, 6.64, 29.23], [3.6, 10.91, 27.82], [5.85, 9.07, 27.69], [3.6, 7.22, 27.54], [-5.43, 4.63, 26.17], [5.88, 8.8, 24.95], [-5.48, 6.95, 24.55], [-7.78, 5.2, 24.42], [3.59, 9.52, 23.31], [-6.47, 7.16, 21.92], [3.09, 11.75, 21.53], [-5.41, 3.56, 21.84], [-8.47, 8.18, 20.19], [-0.91, 5.81, 30.79], [-3.16, 3.96, 30.58], [-0.91, 2.38, 30.53], [-3.17, 6.64, 29.23], [-3.17, 4.06, 27.82], [-0.92, 2.22, 27.69], [8.11, 7.22, 27.54], [-0.92, 4.63, 26.17], [-0.91, 1.93, 24.97], [-0.92, 6.87, 24.6], [-3.22, 5.2, 24.43], [-3.19, 2.66, 23.36], [-0.93, 6.48, 21.75], [-3.85, 5.98, 21.82], [-0.91, 3.45, 21.99], [-4.63, 8.08, 20.08], [3.6, 5.81, 30.79], [1.35, 3.96, 30.58], [3.6, 2.38, 30.53], [1.34, 6.64, 29.23], [1.34, 4.06, 27.82], [3.59, 2.22, 27.69], [-9.94, 7.22, 27.54], [3.6, 4.63, 26.17], [-7.71, 8.8, 24.95], [3.64, 6.97, 24.57], [1.4, 5.2, 24.44], [1.36, 2.67, 23.36], [4.6, 7.15, 21.93], [1.99, 5.96, 21.81], [3.59, 3.55, 21.83], [2.76, 8.08, 20.08], [1.35, 12.66, 30.79], [-0.9, 10.82, 30.58], [1.35, 9.24, 30.53], [10.37, 6.64, 29.23], [-0.92, 10.91, 27.82], [1.34, 9.07, 27.69], [-0.92, 7.22, 27.54], [1.34, 11.49, 26.17], [1.35, 8.8, 24.9], [-10.03, 6.97, 24.7], [-0.92, 11.88, 24.4], [-0.92, 9.24, 23.23], [-10.24, 7.0, 21.97], [-0.94, 11.85, 21.54], [1.08, 9.75, 21.43], [-0.94, 1.23, 20.22], [8.12, 5.81, 30.79], [5.87, 3.96, 30.58], [-3.17, 9.24, 30.53], [5.85, 6.64, 29.23], [5.85, 4.06, 27.82], [-3.18, 9.07, 27.69], [-5.43, 7.22, 27.54], [-3.17, 11.49, 26.17], [-3.18, 8.8, 24.91], [8.18, 6.97, 24.7], [5.93, 5.21, 24.42], [-5.43, 9.51, 23.32], [8.37, 6.99, 21.97], [6.33, 4.89, 21.53], [-2.95, 9.74, 21.44], [6.6, 8.18, 20.19]], "relaxed_positions_A": [[-6.58, 8.9, 7.71], [-4.7, 7.1, 7.61], [-4.7, 10.6, 8.64], [4.7, 5.69, 8.85], [-4.7, 8.08, 10.19], [4.7, 3.16, 10.21], [4.7, 6.57, 11.41], [6.58, 4.64, 11.44], [-6.58, 9.08, 12.77], [-4.7, 7.15, 12.84], [-4.7, 10.57, 13.99], [4.7, 5.65, 14.07], [-4.7, 8.06, 15.37], [4.7, 3.13, 15.45], [4.7, 6.55, 16.59], [6.57, 4.61, 16.69], [-6.6, 9.1, 17.97], [-4.66, 7.11, 17.92], [-4.81, 10.56, 19.3], [4.61, 5.64, 19.26], [-2.82, 8.9, 7.71], [-0.94, 7.1, 7.61], [-0.94, 10.6, 8.64], [8.46, 5.69, 8.85], [-0.94, 8.08, 10.19], [-2.82, 10.02, 10.21], [8.46, 6.57, 11.41], [-0.94, 11.5, 11.44], [-2.82, 9.08, 12.77], [-0.94, 7.15, 12.84], [-0.94, 10.57, 13.99], [8.46, 5.65, 14.07], [-0.94, 8.07, 15.38], [-2.82, 9.99, 15.47], [8.46, 6.53, 16.62], [-0.94, 11.47, 16.72], [-2.81, 9.14, 18.03], [-0.94, 7.21, 18.15], [-0.94, 10.54, 19.32], [8.42, 5.6, 19.32], [0.94, 2.04, 7.71], [-8.46, 7.1, 7.61], [2.82, 3.75, 8.64], [0.94, 5.69, 8.85], [-8.46, 8.08, 10.19], [0.94, 3.16, 10.21], [0.94, 6.57, 11.41], [2.82, 4.64, 11.44], [0.94, 2.22, 12.77], [-8.46, 7.15, 12.84], [2.82, 3.72, 13.99], [0.94, 5.65, 14.07], [-8.47, 8.05, 15.39], [0.93, 3.13, 15.44], [0.9, 6.57, 16.61], [2.8, 4.63, 16.65], [0.92, 2.25, 17.97], [-8.44, 7.09, 18.02], [2.76, 3.72, 19.23], [0.89, 5.64, 19.31], [0.94, 8.9, 7.71], [2.82, 7.1, 7.61], [2.82, 10.6, 8.64], [0.94, 12.54, 8.85], [2.82, 8.08, 10.19], [0.94, 10.02, 10.21], [-10.34, 6.57, 11.41], [2.82, 11.5, 11.44], [0.94, 9.08, 12.77], [2.82, 7.15, 12.84], [2.82, 10.57, 13.99], [0.94, 12.5, 14.07], [2.82, 8.06, 15.37], [0.94, 9.99, 15.47], [-10.34, 6.53, 16.62], [2.83, 11.46, 16.69], [0.93, 9.14, 18.03], [2.79, 7.11, 17.92], [2.93, 10.56, 19.3], [0.99, 12.45, 19.32], [4.7, 8.9, 7.71], [6.58, 7.1, 7.61], [-4.7, 3.75, 8.64], [-6.58, 5.69, 8.85], [6.58, 8.08, 10.19], [4.7, 10.02, 10.21], [-6.58, 6.57, 11.41], [-4.7, 4.64, 11.44], [4.7, 9.08, 12.77], [6.58, 7.15, 12.84], [-4.7, 3.72, 13.99], [-6.58, 5.65, 14.07], [6.59, 8.05, 15.39], [4.71, 9.98, 15.45], [-6.57, 6.55, 16.59], [-4.68, 4.63, 16.65], [4.72, 9.1, 17.97], [6.57, 7.09, 18.02], [-4.64, 3.72, 19.23], [-6.48, 5.64, 19.26], [-2.82, 2.04, 7.71], [10.34, 7.1, 7.61], [-0.94, 3.75, 8.64], [-2.82, 5.69, 8.85], [-0.94, 1.23, 10.19], [-2.82, 3.16, 10.21], [-2.82, 6.57, 11.41], [-0.94, 4.64, 11.44], [-2.82, 2.22, 12.77], [10.34, 7.15, 12.84], [-0.94, 3.72, 13.99], [-2.82, 5.65, 14.07], [-0.94, 1.19, 15.4], [-2.81, 3.13, 15.44], [-2.78, 6.57, 16.61], [-0.94, 4.63, 16.68], [-2.8, 2.25, 17.97], [10.34, 7.08, 18.03], [-0.94, 3.7, 19.28], [-2.77, 5.64, 19.31], [-5.44, 5.89, 30.86], [3.6, 10.9, 30.64], [5.85, 9.31, 30.6], [-7.7, 6.72, 29.3], [3.59, 10.99, 27.88], [5.84, 9.15, 27.75], [3.59, 7.3, 27.61], [-5.44, 4.71, 26.23], [5.81, 8.82, 25.03], [-5.46, 6.99, 24.58], [-7.76, 5.21, 24.46], [3.55, 9.52, 23.36], [-6.51, 7.16, 21.95], [3.13, 11.72, 21.56], [-5.35, 3.63, 21.91], [-8.48, 8.24, 20.22], [-0.92, 5.89, 30.86], [-3.17, 4.04, 30.64], [-0.92, 2.46, 30.6], [-3.18, 6.72, 29.3], [-3.18, 4.13, 27.88], [-0.93, 2.3, 27.75], [8.1, 7.3, 27.61], [-0.93, 4.71, 26.23], [-0.93, 1.9, 25.07], [-0.92, 6.93, 24.66], [-3.22, 5.22, 24.47], [-3.21, 2.65, 23.48], [-0.93, 6.48, 21.83], [-3.8, 6.12, 21.91], [-0.93, 3.4, 22.12], [-4.66, 8.08, 20.12], [3.59, 5.89, 30.86], [1.34, 4.04, 30.64], [3.59, 2.46, 30.6], [1.33, 6.72, 29.3], [1.33, 4.13, 27.88], [3.58, 2.3, 27.75], [-9.95, 7.3, 27.61], [3.59, 4.71, 26.23], [-7.66, 8.82, 25.03], [3.61, 6.99, 24.58], [1.36, 5.22, 24.47], [1.36, 2.65, 23.48], [4.64, 7.17, 21.95], [1.94, 6.11, 21.91], [3.49, 3.62, 21.91], [2.79, 8.08, 20.12], [1.33, 12.74, 30.86], [-0.91, 10.9, 30.64], [1.34, 9.31, 30.6], [10.36, 6.72, 29.3], [-0.93, 10.99, 27.88], [1.33, 9.15, 27.75], [-0.93, 7.3, 27.61], [1.33, 11.57, 26.23], [1.32, 8.83, 24.99], [-10.0, 6.99, 24.72], [-0.93, 11.94, 24.46], [-0.93, 9.33, 23.3], [-10.24, 7.0, 21.99], [-0.94, 11.87, 21.57], [1.07, 9.72, 21.46], [-0.94, 1.32, 20.26], [8.1, 5.89, 30.86], [5.86, 4.04, 30.64], [-3.18, 9.31, 30.6], [5.84, 6.72, 29.3], [5.84, 4.13, 27.88], [-3.19, 9.15, 27.75], [-5.44, 7.3, 27.61], [-3.18, 11.57, 26.23], [-3.17, 8.82, 24.99], [8.14, 6.99, 24.72], [5.91, 5.21, 24.46], [-5.4, 9.52, 23.36], [8.37, 7.0, 21.99], [6.29, 4.87, 21.55], [-2.94, 9.72, 21.46], [6.61, 8.24, 20.22]], "largest_force_eV_per_A": 0.017}, "notes_on_the_results": {"warnings": ["The joined cell has rearranged, moving an atom of Au in AuSn by 1.7 Å, and another search could end elsewhere."]}, "run_times": ["structure search with the learned potential PET-MAD and D3 (200 atoms): 214 s on 16 vCPUs (Intel Xeon).", "r²SCAN+rVV10 relaxation of a slab in our DFT code, 5 runs (80 to 200 atoms): 227 to 1,088 s each on 16 vCPUs (AMD EPYC, Intel Xeon).", "r²SCAN+rVV10 single point of a slab in our DFT code, 2 runs (200 atoms): 551 to 772 s each on 60 vCPUs (Intel Xeon).", "r²SCAN+rVV10 single point of a slab in our DFT code, 3 runs (80 to 120 atoms): 169 to 349 s each on 16 vCPUs (AMD EPYC, Intel Xeon)."]}